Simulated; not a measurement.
{"formula": "V3Rh", "space_group": "Pm-3n", "property": "electron–phonon coupling and superconductivity", "method": {"name": "Harmonic phonons and their coupling to the electrons by linear response in r²SCAN, without spin–orbit coupling, and then the isotropic Eliashberg equations, with an assumed μ* of 0.13, the conventional value (arXiv:cond-mat/9604124), which we take at the phonons' root mean square energy", "program": "our DFT code", "known_error": "In our tests on 39 superconductors it gave 0.3 to 5.5 times the measured transition temperature, and typically 1.3 times, on 20 its λ was typically 1.5 times the value inferred from experiment, and a few metals that hardly superconduct, or don't, got transitions of up to 12 K."}, "notes": ["The mesh of phonons stands for a supercell 14 Å wide. The electrons' smearing of 0.4 eV, with which the phonons were calculated, can hide a weak charge-density wave. For the sums over the Fermi surface, the phonons and their coupling were interpolated onto a much denser mesh.", "A transition temperature of zero means that none was found down to 0.1 K."], "caution": "Some of these results are doubtful; see the notes after them.", "structure": {"cell": {"a": 4.747}, "sites": [["V", "6c", 0.25, 0, 0.5], ["Rh", "2a", 0, 0, 0]], "relaxed_in": "r²SCAN", "starting_structure": "a measured one from the Crystallography Open Database"}, "values": {"electron_phonon_coupling_lambda": 0.28, "lambda_by_the_element_that_moves": {"V": 0.2, "Rh": 0.08}, "three_lowest_branches_share_of_lambda_percent": 10, "most_strongly_coupled_share_of_the_zone_that_gives_half_of_lambda_percent": 48, "superconducting_temperature_K": 0.0, "superconducting_temperature_at_other_mu_star_K": {"0.10": 0, "0.16": 0}, "superconducting_temperature_anisotropic_K": 0.0, "sommerfeld_coefficient_with_phonon_enhancement_mJ_per_K2_per_mol_of_formula_units": 5.8, "states_of_both_spins_at_fermi_level_per_eV_per_atom": 0.48, "plasma_energy_eV": 3.8, "root_mean_square_fermi_speed_1e6_m_per_s": 0.39, "coupling_weighted_logarithmic_mean_phonon_energy_meV": 25, "coupling_weighted_root_mean_square_phonon_energy_meV": 27, "lambda_times_mean_square_phonon_energy_meV2": 200, "phonon_energy_below_which_half_of_lambda_lies_meV": 26, "highest_phonon_energy_meV": 42}, "measured": ["Measured: Sommerfeld coefficient 2.51 mJ/(K²·mol of atoms).", "Measured: superconducting temperature 0.38 K (A15)."], "ground_state": {"method": "r²SCAN", "program": "our DFT code", "energy_above_hull_meV_per_atom": 0, "magnetic_order": "none"}, "repeats": [{"of": "Eliashberg theory", "report": ["Superconductivity: VASP repeated it on the same r²SCAN crystal, by moving atoms in a supercell of 128 atoms, 13.4 Å wide, and worked out the matrix elements between 600 points of the Fermi surface. Our own sum over them gives λ = 0.26, with 0.47 states per eV per atom at VASP's Fermi level. The phonons that couple have a logarithmic mean of 25.4 meV and a root mean square of 27.1 meV, so λ⟨ω²⟩ = 194 meV². By McMillan's formula with μ* = 0.13, that leaves no transition above 0.2 K. On VASP's own bands, γ is then 5.60 mJ/(mol K²). The anisotropic equations weren't repeated. A soft phonon that lies between the supercell's own wavevectors can be missed, which puts λ too low.", "VASP took the crystal as our DFT code had relaxed it, so that structure is unchecked. VASP's values come from a supercell of 128 atoms, 13.4 Å wide, with phonons that are interpolated plainly. The repeat's λ is our own sum over VASP's matrix elements."]}], "notes_on_the_results": {"notes": ["With an eighth of the points on the mesh for the Fermi surface, λ comes out within 1%. The full mesh's density of states is within 3% of the converged one. The phonons' own mesh wasn't refined. The phonons were calculated directly at none of the wavevectors that would double the primitive cell, so an instability there could be missed."]}, "run_times": {"this_property": ["Our DFT code, r²SCAN single point, 2 runs (8 atoms): 5 s (5×5×5 k-mesh) and 7 s (864 k-points) on 4 vCPUs (AMD EPYC).", "Our DFT code, r²SCAN relaxation (8 atoms, 500 k-points, 4 steps): 8 s on 4 vCPUs (AMD EPYC).", "Our DFT code, r²SCAN DFPT electron–phonon coupling with its ground state, Boltzmann resistivity and Eliashberg equations (8 atoms, 6×6×6 k-mesh, 3×3×3 q-mesh, 18×18×18 fine k- and q-mesh): 53 min on 16 vCPUs (AMD EPYC).", "Together these used 14 vCPU-hours."]}}